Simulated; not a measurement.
{"formula": "RbCeS2Cl", "space_group": "P2_1/m", "property": "band gap", "method": {"name": "HSE06, without phonons or spin–orbit coupling, but for the values that name the coupling", "program": "dft", "known_error": "In our three tests on gaps that end in an empty f level, HSE06 without spin–orbit coupling lay 0 to 1.1 eV above the measured optical gap."}, "notes": ["HSE06's band edges were sought on its k-mesh, at points where the ground state's bands lie at or near their edges, and where its own levels pointed to a narrower gap. So a place that symmetry doesn't fix is usually taken from those bands, and is only rough.", "Coordinates of k are in the reciprocal axes of the conventional cell."], "caution": "The crystal's structure or ground state is in some doubt; see the notes after the results.", "structure": {"cell": {"a": 8.443, "b": 4.096, "c": 8.927, "beta": 97.48}, "sites": [["Rb", "2e", 0.1591, 0.25, 0.2803], ["Ce", "2e", 0.6703, 0.25, 0.1469], ["S", "2e", 0.1397, 0.25, 0.8936], ["S", "2e", 0.5483, 0.25, 0.8414], ["Cl", "2e", 0.7798, 0.25, 0.4409]], "relaxed_in": "r²SCAN+rVV10", "starting_structure": "a calculated one from the Alexandria database"}, "values": {"band_gap_eV": 2.26, "gap_type": "indirect", "valence_top_at": "zone-boundary point k = (0.5, 0, −0.5)", "conduction_bottom_at": "near k = (0.4, 0.43, 0.4)", "least_direct_gap_eV": 2.44, "least_direct_gap_at": "near k = (0.4, 0.43, 0.4)", "band_gap_with_spin_orbit_eV": 2.17}, "ground_state": {"method": "r²SCAN+rVV10", "program": "dft", "energy_above_hull_meV_per_atom": 120, "band_gap_eV": 1.34, "magnetic_order": "none"}, "notes_on_the_results": {"notes": ["The gap with spin–orbit coupling is HSE06's, less the 0.09 eV that the coupling takes from the gap in r²SCAN on this structure.", "The remaining notes are on the crystal's structure and ground state.", "The crystal's relaxation moved far from the starting structure."]}, "run_times": {"this_property": ["HSE06 single point with band energies (10 atoms, 70 k-points, bands at 8 k-points): 5.6 min on 16 vCPUs (Intel Xeon).", "r²SCAN single point, 2 runs (10 atoms): 9 s (36 k-points) and 44 s (140 k-points) on 4 vCPUs (Intel Xeon).", "r²SCAN single point with band energies (10 atoms, 36 k-points, bands at 92 k-points): 5 s on 16 vCPUs (AMD EPYC).", "r²SCAN single point with band energies (10 atoms, 36 k-points, bands at 22 k-points): 22 s on 4 vCPUs (Intel Xeon).", "r²SCAN+SOC single point with band energies (10 atoms, 36 k-points, with a search for the band edges over many further k-points): 18 s on 16 vCPUs (Intel Xeon).", "Together these used 1.7 vCPU-hours.", "Of these, the runs added for a study of the band edges with spin–orbit coupling (methods run: r²SCAN, r²SCAN+SOC) used 11 vCPU-minutes.", "A calculation may also rest on runs that weren't added for it."]}}